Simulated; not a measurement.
{"formula": "FeCoZnGe", "space_group": "I-4m2", "property": "optical response and colour of a metal", "method": {"name": "r²SCAN", "program": "dft", "known_error": "In our tests on 21 metals, its reflectance near 633 nm missed the measured one by 4 percentage points in the median, but by 19 to 28 in copper, TiN and AuAl₂, and in an earlier test by 38 in VN."}, "notes": ["The spectrum is that of independent particles, without local fields or spin–orbit coupling. The free electrons' damping isn't calculated, but taken as 0.1 eV. The transitions between bands are smeared by 0.1 eV, and their lifetimes, which would smooth peaks and dips, are left out.", "A reflectance is a flat surface's at normal incidence, and the colour is that of its mirror reflection in daylight. They and ε are means over polarisations. The film is free-standing and has that mean ε, and the sunlight is AM1.5G. The sphere is far smaller than the wavelength, and a value for a range is a mean over photon energy.", "These are the figures of the magnetic order that is given, and can change much with that order. The plasma energy and colour can be far off if the moments are false.", "The lowest plasmon is taken as the first energy at which ε₁ rises through zero with an ε₂ under 2, or under 5 if that zero is sharp. The strongest peak of energy loss can lie far higher. Over 8 eV ε₁ often grazes zero, so the plasmon can be many eV wide, and another zero could have counted. Its energy hasn't been tested against measurement.", "The remaining notes are on the crystal's structure and ground state.", "r²SCAN puts the magnetic metals Cr, Fe and Co too low in energy beside many of their compounds, so one that has been made can seem unstable, most of all where that element is among its competing phases.", "r²SCAN can give a metal moments that are too large, or that the real one lacks, and can choose the wrong order."], "values": {"unscreened_plasma_energy_of_free_electrons_eV": 2.75, "polarisation_of_plasmon_and_onset": "none, as they are those of the mean ε", "lowest_plasmon_eV": 18.9, "interband_onset_eV": null, "reflectance_percent": {"450 nm": 46, "550 nm": 50, "633 nm": 54, "650 nm": 55}, "permittivity_at_633_nm": {"ε1": 0.34, "ε2": 22}, "interband_ε2": {"0.5 eV": 20, "0.75 eV": 29, "1 eV": 33, "1.25 eV": 32, "1.5 eV": 32, "2 eV": 21, "3 eV": 14, "5 eV": 12}, "colour_CIELAB": {"L*": 76, "a*": 1, "b*": 4, "C*": 4}, "sunlight_absorbed_by_an_opaque_piece_percent": 46, "daylight_through_a_10_nm_film_percent": 24, "width_of_hyperbolic_range_eV": 0.0, "absorption_of_a_small_sphere_in_water_um2_per_um3": {"400 to 700 nm": 14, "700 to 1350 nm": 3.8}, "mean_interband_ε2_from_800_to_2500_nm": 30}, "structure": {"cell": {"a": 3.892, "c": 6.359}, "sites": [["Fe", "2a", 0, 0, 0], ["Co", "2b", 0, 0, 0.5], ["Zn", "2c", 0, 0.5, 0.25], ["Ge", "2d", 0, 0.5, 0.75]], "relaxed_in": "r²SCAN", "starting_structure": "a calculated one from the Open Quantum Materials Database"}, "ground_state": {"method": "r²SCAN", "program": "dft", "energy_above_hull_meV_per_atom": 181, "magnetic_order": "antiferromagnetic"}, "notes_on_the_results": {"notes": ["The free electrons' plasma energy is 2.75 eV (2.8 across c and 2.7 along c). The mean ε₁ first rises through zero at 0.40 eV, but with an ε₂ of 27 that is too damped to count as a plasmon. The lowest zero that is sharp, or has little loss, is the plasmon at 18.90 eV.", "Up to 8 eV, the mean ε₂ of the transitions between bands has local peaks of 33 at 1.3 eV and 14 at 6.4 eV. It is already over 1 at 0.3 eV, the lowest energy that is looked at, so no onset is given. A clear window, in which it stays under 1 just above the plasmon, is looked for only where the plasmon lies under 5 eV.", "At 633 nm, by axis, ε is 1.2 + 18i across c and −1.4 + 29i along c. Depending on the polarisation, it reflects 51% across c and 60% along c, a contrast of 9 points.", "The absorption of a small sphere of it in water has no strong, clear peak between 0.5 and 5 eV, but rises to 36 μm² per μm³ by 5 eV. The sphere's plasmon needs ε₁ near −3.5 and a small ε₂.", "From 2.20 eV to 3.47 eV, ε₁ is negative for one polarisation and positive for another, and that is the widest of several such stretches. But to count as hyperbolic it has to be larger in size than ε₂ in both, and no such range is 0.05 eV wide. Within that stretch it comes nearest at 3.20 eV, where ε is 3.1 + 11i across c and −3.6 + 13i along c.", "The remaining notes are on the crystal's structure and ground state.", "The crystal's relaxation began in space group F-43m with 4 atoms in the primitive cell, and didn't keep that symmetry."]}, "run_times": {"this_property": ["r²SCAN single point with independent-particle optics (8 atoms, 968 k-points, 52 empty bands, k·p interpolation between the k-points, spin-polarised): 40 min on 4 vCPUs (Intel Xeon)."]}}